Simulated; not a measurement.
{"formula": "Cu2MnAsO6", "space_group": "P1", "property": "band gap", "method": {"name": "HSE06, without phonons or spin–orbit coupling", "program": "dft", "known_error": "In our tests on 44 magnetic insulators of 3d metals, HSE06 missed the measured gap, mostly an edge of absorption, by 0.7 eV on average, and was usually too wide."}, "notes": ["The least direct gap is taken within one spin.", "HSE06's band edges were sought on its k-mesh, at points where the ground state's bands lie at or near their edges, and where its own levels pointed to a narrower gap. So a place that symmetry doesn't fix is usually taken from those bands, and is only rough.", "HSE06 can hold up moments and open a false gap in a compound that is really a metal, as many with one d electron or a mixed valence are.", "Coordinates of k are in the reciprocal axes of the conventional cell.", "The remaining notes are on the crystal's structure and ground state.", "r²SCAN binds monovalent Cu in oxides too weakly against divalent Cu and the metal, by about 0.1 eV for each Cu atom in our test against measurement. So it makes Cu₂O unstable against CuO and Cu, though the real one is stable.", "r²SCAN+U can choose the wrong magnetic order, or give one to a crystal that really has none."], "caution": "The crystal's structure or ground state is in some doubt; see the notes after the results.", "structure": {"cell": {"a": 4.939, "b": 5.016, "c": 5.296, "alpha": 64.5, "beta": 89.02, "gamma": 61.42}, "sites": [["Cu", "1a", 0, 0, 0], ["Cu", "1a", 0.4883, 0.0302, 0.4596], ["Mn", "1a", 0.266, 0.4667, 0.8467], ["As", "1a", 0.799, 0.4077, 0.4011], ["O", "1a", 0.0696, 0.2311, 0.1973], ["O", "1a", 0.1747, 0.2183, 0.6723], ["O", "1a", 0.455, 0.4843, 0.2033], ["O", "1a", 0.5794, 0.5606, 0.6419], ["O", "1a", 0.7366, 0.8407, 0.2111], ["O", "1a", 0.8591, 0.9669, 0.6662]], "relaxed_in": "r²SCAN+U (U = 1.7 eV on Mn)", "starting_structure": "a calculated one from the Alexandria database"}, "values": {"band_gap_eV": 0.97, "gap_type": "indirect", "valence_top_at": "Γ", "conduction_bottom_at": "near k = (−0.12, 0.33, 0.51)", "least_direct_gap_eV": 1.2, "least_direct_gap_at": "near k = (0.19, 0.4, −0.02)", "sizes_of_the_largest_moments_within_atomic_spheres_μB": {"Mn": 4.01, "Cu": 1.02, "O": 0.13}}, "ground_state": {"method": "r²SCAN+U", "program": "dft", "energy_above_hull_meV_per_atom": 99, "band_gap_eV": 0.14, "magnetic_order": "ferrimagnetic"}, "notes_on_the_results": {"notes": ["Both edges belong to the majority spin.", "The remaining notes are on the crystal's structure and ground state.", "The crystal's relaxation began in space group R3 with 10 atoms in the primitive cell, and didn't keep that symmetry.", "Against the structure on which the magnetic orders were first compared, the lowest one's relaxation strains the crystal by up to 5.7% and shifts atoms by up to 0.14 Å."]}, "run_times": {"this_property": ["HSE06 single point with band energies, 5 runs (10 atoms, 80 k-points, spin-polarised): from 39 s (bands at 14 k-points) to 43 s (bands at 15 k-points) on 16 vCPUs (AMD EPYC), summing to 3.4 min.", "PBEsol+U single point, 6 runs (10 atoms, 3×3×3 k-mesh, spin-polarised): 10 to 11 s each on 4 vCPUs (AMD EPYC), summing to 63 s.", "PBEsol+U search for the lowest filling of the orbitals (10 atoms, 3×3×3 k-mesh, spin-polarised, light settings): 14 s on 4 vCPUs (AMD EPYC).", "Together these used 60 vCPU-minutes."]}}